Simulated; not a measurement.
{"formula": "Rh", "space_group": "Fm-3m", "property": "the elastic constants, and the bulk, shear and Young's moduli", "method": {"name": "small strains, starting from the crystal as relaxed in rev-vdW-DF2", "program": "VASP 6.6.1", "run_in": "rev-vdW-DF2", "as_run": ["VASP strained the relaxed crystal, in rev-vdW-DF2."], "in_general": "The cell is strained slightly along each independent direction, its atoms are relaxed, and the elastic constants are read from the stresses, in the ground state's own method and magnetic order. The moduli are Hill's means for a dense polycrystal at 0 K. They say how a perfect crystal gives at first, and nothing of when it yields or breaks. Our DFT code, VASP or ABINIT gives the forces and stresses, and our own scripts fit the constants to them. Outside our DFT code they also relax the atoms, and they correct VASP's stress for its cutoff."}, "notes": ["VASP strained the relaxed crystal, in rev-vdW-DF2."], "structure": {"cell": {"a": 3.809}, "sites": [["Rh", "4a", 0, 0, 0]], "relaxed_in": "rev-vdW-DF2", "starting_structure": "a measured one from the Crystallography Open Database"}, "values": {"bulk_modulus_in_GPa": 274, "shear_modulus_in_GPa": 160, "Young's_modulus_in_GPa": 402}, "notes_on_the_results": {"notes": ["Elastic constants in GPa (atoms relaxed under strains of about 2%): C₁₁ = 435, C₁₂ = 194, C₄₄ = 194.", "A polycrystal, by Hill's mean: bulk modulus 274 GPa, shear modulus 160 GPa, Young's modulus 402 GPa, Poisson's ratio 0.26."]}, "run_times": {"this_calculation": ["The learned potential PET-OMat, finite-difference Hessian to precondition DFT's relaxation, 2 runs (1 atom): 1 s each on 4 vCPUs (Intel Xeon).", "VASP, rev-vdW-DF2 relaxation in a fixed cell for the elastic constants, 2 runs (1 atom, 30×30×30 k-mesh, 1 step): 91 s each on 16 vCPUs (Intel Xeon).", "Together these used 49 vCPU-minutes."]}}